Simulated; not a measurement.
{"title": "Selective deposition: binding and first reactions of H₂ [hydrogen] on bare Pt(111)", "notation": "A star marks what is bound to the surface.", "series": [{"series": "Selective deposition: H₂ [hydrogen] on each surface", "what_changes": "the surface"}, {"series": "Selective deposition: each co-reactant on bare Pt(111)", "what_changes": "the co-reactant"}], "method": {"slab": "The slab was cut from the bulk crystal, with 4 atomic layers. The lowest 2 are held at the bulk's places. For this record DFT relaxed all but the 32 held atoms of the slab's 64 (Pt₆₄), in a periodic cell of 11.10 by 11.10 Å at 120° (1.07 nm²) that is 22.5 Å high.", "dft": "Plane-wave PAW DFT, with a cutoff of 570 eV (around which the plane waves fade out), a 3×3 mesh of k-points centred on Γ, Gaussian smearing of 0.2 eV and a dipole correction. Each gas is one molecule in a box, at the same cutoff. Structures were converged on r²SCAN+rVV10's own forces, to 0.03 eV/Å unless a doubt says otherwise, by our optimiser, in which a learned potential only chooses the next point. Each energy is then a single point with a search for lower electronic states, magnetic ones included. The values in optB88-vdW, rev-vdW-DF2 and RPBE are such single points on r²SCAN+rVV10's structures, and not those methods' own minima or saddles. RPBE has no dispersion term, so can put a state that dispersion binds, as it does a large adsorbed molecule, far too high.", "search_for_poses": "Poses of the whole molecule were proposed by the learned potential PET-MAD-S 1.6.0 and another learned potential, from 208 starts and by brief heating. DFT relaxed 6 of the lowest. The bound state is the lowest that stayed whole, of those and of the reactions' own starts, and a lower one may exist.", "search_for_reactions": "The sorts of reaction were chosen by rule, from the molecule's groups and the face's sites. Each was searched with the potential PET-MAD (PET-MAD-S 1.6, learned from r²SCAN without spin), with D3(BJ) added, from many docked starts at a few sites of each kind and from the lowest poses, by climbing from half-made bonds and by driving them. DFT followed the likeliest paths of the likeliest sorts, going by their tops and by how firmly their products are held. A product is its own path's, and a lower one may lie at another site. A saddle has a negative curvature in DFT, and was followed down on both sides. No barrier was searched for between the gas, the bound state and a path's own start. A lower path, or another reaction altogether, may exist.", "warnings": "The optimiser's points go through the program's interface for dynamics, which can warn of a trajectory's energy whenever the search jumps to an unrelated structure. A real change of electronic state at a given structure shows against its single point, and is then listed as a doubt.", "states": "All of these are r²SCAN+rVV10's, unless a key names another method. An atom's number is its place in the cell, and a bonded neighbour is any atom within about 1.3 times the sum of the covalent radii, which at a saddle can be a mere contact. Energies count from the surface before the step, with any arriving gas far away. An imaginary wavenumber is from DFT's curvature along a direction that the optimiser's model gave, so its size is a lower limit. Where a molecule has no bound empty level, its LUMO is a state of its box. A d band's centre is taken from 10 eV below the Fermi level to 5 eV above. The dipole is the whole cell's, and is positive where its positive end is on top. Positions are those of the molecule and the atoms that hold it, with the vacuum along +z."}, "known_errors": ["This method's transition states missed our check against measurements: r²SCAN+rVV10 put 18 of 19, mostly of small molecules on silicon and metals, lower against the gas than experiments do, and was off by 0.38 eV on average (76% of their mean size, or 3.7 decades in a rate at 250 °C), and rev-vdW-DF2 by 0.30 eV (59%). A second check judged r²SCAN+rVV10's mean errors by pass marks that we fixed beforehand. Its measurements are mostly of small molecules, and its desorptions mostly of weakly bound ones, near 200 K. The 55 free-energy barriers to desorption from metals were 22% off, mostly too high, which passes, but is no better than guessing one value for all (rev-vdW-DF2 was 30% off, mostly too low, and misses). Without Au and Ag r²SCAN+rVV10's error is 32%, which would miss. The 31 on bare oxides and graphite were 18% off, which passes (rev-vdW-DF2 was 29% off, and misses). The 20 prefactors of desorption were 1.5 decades off, mostly too high, which only just passes, but is no better than guessing one value for all. The 16 free-energy barriers to a first reaction on metals were 26% off, mostly too low, which misses (rev-vdW-DF2 was 26% off, mostly too low, and misses). The 14 free-energy barriers to a layer's decomposition on metals were 51% off, mostly too high, which misses, and is no better than guessing one value for all (rev-vdW-DF2 was 50% off, and misses). The worst was four times too high, in a perfect layer that left its fragments no free site, and 3 more layers gave no value. The 10 chances that a precursor reacts at a collision were 4.2 decades off, too high in 8, which misses, and is no better than guessing one value for all (rev-vdW-DF2 was 4.0 decades off, too high in 8, and misses). About half of those references are our estimates from the dose that saturates a face, whereas the calculation is for its best site. The 12 chances that H₂ or CH₄ reacts at a collision with a metal were 1.6 decades off, too high in 12, which passes (rev-vdW-DF2 was 1.0 decades off, too high in 10, and passes). The 43 full layers' densities were 27% off, which misses. On metals the outcome was right for 42 of 43 molecules that react on heating, and 18 of 27 that leave whole, which misses. Another 5 of its slowest cases hadn't ended. No rate was checked for a precursor of Mo, Ru or Hf, on a native oxide, or for any precursor on a layer.", "In r²SCAN+rVV10, 39 bound states moved by 0.02 eV on average (1% of the binding), and by 0.2 eV at most. The tops of 34 fastest reactions moved by 0.11 eV (11% of the barrier): four were lower by 0.1 to 0.5 eV, and three were higher, the worst by 0.8 and 1.2 eV. Once a slower reaction's top fell by 0.5 eV, which made it the fastest. Both searches share their potentials and their rules for sites, so they can miss the same path.", "Outside the rates, energies are electronic ones, extrapolated to no smearing, with no zero-point, thermal or entropy terms and no spin–orbit coupling. They hold for this slab and coverage, and the slab's size wasn't varied for this case.", "The face is one ideal slab, without steps, defects or impurities other than any that its description names, and it carries one such molecule in each cell.", "These are calculated steps on ideal slabs, and no forecast of whether or where a film grows, even where the methods agree. A rule that we built on such steps called 22 of 50 published cases of selective deposition rightly (44%), where always saying “no selectivity” gets 25."], "doubts": ["Some of these results are doubtful; see the notes after them."], "binding": {"value": {"quantity": "adsorption energy, which is negative where it binds. With its sign turned it's the barrier to desorption, if none lies in the way of adsorption", "eV": {"r²SCAN+rVV10": -0.08, "optB88-vdW": -0.07, "rev-vdW-DF2": -0.05, "RPBE": 0.07}, "agreement": "The slab's 3 methods with dispersion agree on the sign, and span 0.03 eV, about a value near zero. RPBE, without dispersion, has the opposite sign to r²SCAN+rVV10."}, "relaxed_poses_above_the_lowest_in_r²SCAN+rVV10_eV": "0.00 (it reacted), 0.00 (it reacted), 0.95, 0.95, 0.95, 0.96. These are the relaxations' own energies, before any search for a lower magnetic state.", "held_by": "no bond or hydrogen bond, going by distances", "shortest_distances_Å": {"its H to the face's Pt": 2.55}, "states": {"the surface alone": {"bonded_neighbours_Å": {"Pt49": "9 Pt at 2.78 to 2.79"}, "bader_charges_e": {"Pt49": -0.05}, "work_function_eV": 5.82, "d_band_centres_from_the_fermi_level_eV": {"Pt49": -2.43}, "dipole_e_Å": 0.0}, "the free molecule": {"bonded_neighbours_Å": {"H65": "H66 0.74", "H66": "H65 0.74"}, "bader_charges_e": {"H65": 0.0, "H66": 0.0}, "homo_lumo_gap_eV": {"r²SCAN+rVV10": 10.91}}, "the bound molecule": {"bonded_neighbours_Å": {"Pt49": "9 Pt at 2.78 to 2.79", "H65": "H66 0.75", "H66": "H65 0.75"}, "bader_charges_e": {"Pt49": -0.05, "H65": -0.01, "H66": 0.01, "sum over the atoms from the gas": -0.01}, "work_function_eV": 5.76, "dipole_e_Å": 0.04}}, "vibrations": {"method": "r²SCAN+rVV10, harmonic, with imaginary wavenumbers written as negative", "moving_atoms": "H2", "zero_point_energy_less_the_reactants_eV": 0.02, "wavenumbers_per_cm": [4264, 153, 80, 80, 49, 46]}, "positions_Å": "Pt49 0.00 6.41 12.80; H65 0.00 6.32 15.35; H66 -0.01 6.40 16.09"}, "reactions": [{"sort": "a reaction in which its H–H bond parts", "equation": "H₂ → H* + H*", "reacting_bonds": {"where_the_path's_search_began": "as in a pose that reacted while it was relaxed", "bonds_to_break": ["H65–H66"], "pairs_that_the_search_drew_together": ["H66–Pt54", "H65–Pt54"]}, "outcome": "No barrier was found along this path. DFT followed it downhill to the reacted state. It starts 0.07 eV below the reactants apart, with the gas's nearest atom 2.9 Å from one of the surface's. That took a rough scan of the bonds' lengths out of a shallow minimum, which rose by no more than 0.01 eV.", "doubts": ["Some of these results are doubtful; see the notes after them."], "values": [{"quantity": "reaction energy with all the products on the surface, from the reactants apart", "eV": {"r²SCAN+rVV10": -1.05, "optB88-vdW": -0.69, "rev-vdW-DF2": -0.78, "RPBE": -0.53}, "agreement": "The slab's 3 methods with dispersion agree on the sign, and span 0.36 eV, or 34% of r²SCAN+rVV10's value. RPBE, without dispersion, has the same sign as r²SCAN+rVV10."}], "states": [{"state": "the path's start", "is": "a minimum", "energy_eV": -0.07, "lengths_Å": {"H65–H66": 0.75, "H66–Pt54": 2.87, "H65–Pt54": 2.94}, "bonded_neighbours_Å": {"Pt54": "9 Pt at 2.78 to 2.79", "H65": "H66 0.75", "H66": "H65 0.75"}, "bader_charges_e": {"Pt54": -0.03, "H65": 0.0, "H66": 0.0, "sum over the atoms from the gas": 0.0}, "work_function_eV": 5.74, "dipole_e_Å": 0.04}, {"state": "the path's end", "is": "a minimum", "energy_eV": -1.05, "lengths_Å": {"H65–H66": 2.24, "H66–Pt54": 1.87, "H65–Pt54": 1.54}, "bonded_neighbours_Å": {"Pt54": "H65 1.54, H66 1.87, 9 Pt at 2.74 to 2.91", "H65": "Pt54 1.54", "H66": "Pt49 1.83, Pt50 1.83, Pt54 1.87"}, "bader_charges_e": {"Pt54": 0.01, "H65": 0.04, "H66": -0.05, "sum over the atoms from the gas": -0.01}, "work_function_eV": 5.72, "dipole_e_Å": 0.05, "other_bonds_since_the_reactants": "Pt49–H66 and Pt50–H66 formed"}], "positions_Å": {"the path's end": "Pt49 0.00 6.36 12.83; Pt50 -1.43 8.84 12.83; Pt54 1.45 8.85 12.97; H65 1.77 9.03 14.47; H66 -0.04 7.98 13.68"}, "notes_on_the_results": {"doubts": ["The program warned of the electronic state or energy of the surface before the step (unconfirmed nonmagnetic state).", "The program warned of the electronic state or energy of the path's start (unconfirmed nonmagnetic state).", "The program warned of the electronic state or energy of the path's end (unconfirmed nonmagnetic state)."]}}, {"sort": "scission of its H–H bond", "equation": "H₂ → H* + H*", "reacting_bonds": {"where_the_path's_search_began": "with the molecule's H brought to a Pt atom bonded to nine Pt, and its H to a Pt atom bonded to nine Pt", "bonds_to_break": ["H66–H65"], "pairs_that_the_search_drew_together": ["H65–Pt60", "H66–Pt57"]}, "outcome": "Three saddles were found on the path.", "doubts": ["Some of these results are doubtful; see the notes after them."], "values": [{"quantity": "barrier, from the bound molecule to the highest saddle", "eV": {"r²SCAN+rVV10": 0.01, "optB88-vdW": 0.05, "rev-vdW-DF2": 0.04, "RPBE": 0.09}, "agreement": "The slab's 3 methods with dispersion span 0.04 eV."}, {"quantity": "energy of the highest saddle, from the reactants apart", "eV": {"r²SCAN+rVV10": -0.07, "optB88-vdW": -0.02, "rev-vdW-DF2": -0.01, "RPBE": 0.16}, "agreement": "The slab's 3 methods with dispersion agree on the sign, and span 0.06 eV, about a value near zero. RPBE, without dispersion, has the opposite sign to r²SCAN+rVV10."}, {"quantity": "largest rise to a saddle on the path itself, between the two states that give it in r²SCAN+rVV10", "definition": "The energy of saddle 3 less that of intermediate 2. It's the path's largest rise from a minimum to a later saddle.", "eV": {"r²SCAN+rVV10": 0.15, "optB88-vdW": 0.11, "rev-vdW-DF2": 0.13, "RPBE": 0.13}, "agreement": "The slab's 3 methods with dispersion span 0.04 eV, or 27% of r²SCAN+rVV10's value."}, {"quantity": "reaction energy with all the products on the surface, from the reactants apart", "eV": {"r²SCAN+rVV10": -1.05, "optB88-vdW": -0.69, "rev-vdW-DF2": -0.78, "RPBE": -0.53}, "agreement": "The slab's 3 methods with dispersion agree on the sign, and span 0.36 eV, or 34% of r²SCAN+rVV10's value. RPBE, without dispersion, has the same sign as r²SCAN+rVV10."}], "notes": ["In the potential, 19 of the 20 paths that were found reached the product with no saddle."], "states": [{"state": "saddle 1", "is": "a saddle", "energy_eV": -0.06, "lengths_Å": {"H66–H65": 0.76, "H65–Pt60": 3.65, "H66–Pt57": 2.35}, "imaginary_wavenumber_per_cm": 136, "bonded_neighbours_Å": {"Pt57": "9 Pt at 2.78 to 2.80", "Pt60": "9 Pt at 2.77 to 2.79", "H65": "H66 0.76", "H66": "H65 0.76"}, "bader_charges_e": {"Pt57": -0.02, "Pt60": -0.06, "H65": 0.02, "H66": -0.01, "sum over the atoms from the gas": 0.01}, "work_function_eV": 5.67, "dipole_e_Å": 0.09}, {"state": "the path's end", "is": "a minimum", "energy_eV": -1.05, "lengths_Å": {"H66–H65": 2.24, "H65–Pt60": 1.83, "H66–Pt57": 1.54}, "bonded_neighbours_Å": {"Pt57": "H66 1.54, H65 1.87, 9 Pt at 2.74 to 2.91", "Pt60": "H65 1.83, 9 Pt at 2.74 to 2.89", "H65": "Pt60 1.83, Pt61 1.83, Pt57 1.87", "H66": "Pt57 1.54"}, "bader_charges_e": {"Pt57": 0.01, "Pt60": -0.03, "H65": -0.05, "H66": 0.04, "sum over the atoms from the gas": -0.01}, "work_function_eV": 5.72, "dipole_e_Å": 0.05, "other_bonds_since_the_reactants": "Pt57–H65 and Pt61–H65 formed"}], "notes_on_the_results": {"doubts": ["At saddle 1 none of the step's own bonds is clearly forming or breaking: each is either well beyond a bond's length or little changed by the unstable mode, in which H65 moves most. So it's either a very loose saddle or that of another motion on the way, such as a group's turning. Values that rest on it are this path's, and a better path may lie lower.", "At saddle 3 none of the step's own bonds is clearly forming or breaking: each is either well beyond a bond's length or little changed by the unstable mode, in which H66 moves most. So it's either a very loose saddle or that of another motion on the way, such as a group's turning. Values that rest on it are this path's, and a better path may lie lower.", "The program warned of the electronic state or energy of the surface before the step (unconfirmed nonmagnetic state).", "The program warned of the electronic state or energy of the path's start (unconfirmed nonmagnetic state).", "The program warned of the electronic state or energy of saddle 1 (unconfirmed nonmagnetic state).", "The program warned of the electronic state or energy of intermediate 1 (unconfirmed nonmagnetic state).", "The program warned of the electronic state or energy of saddle 2 (unconfirmed nonmagnetic state).", "The program warned of the electronic state or energy of intermediate 2 (unconfirmed nonmagnetic state).", "The program warned of the electronic state or energy of saddle 3 (unconfirmed nonmagnetic state).", "The program warned of the electronic state or energy of the path's end (unconfirmed nonmagnetic state)."]}}], "rates": {"about": "Rates are by transition-state theory, from each named method's energies on r²SCAN+rVV10's structures, with a value for each temperature. The spread is the range of the methods' logarithms. rev-vdW-DF2 and optB88-vdW are close kin, so their agreement shows little. Gases are ideal, with their translation, rigid rotation, symmetry number and spin. Calculated vibrations are r²SCAN+rVV10's harmonic ones, of the whole molecule and of the surface's light atoms that it engages. A small imaginary one counts as real, and any under 50 cm⁻¹ is raised to that. Estimated vibrations come from a rule of ours, which turns a gas's rigid motions into soft vibrations and is fitted to calculated ones, so their prefactors are only typical ones. On 919 calculated states, most of them outside that fit, it misses the free energy's thermal part by 12% on average (about 13-fold in a rate at 280 °C), and by far more with bulky ligands, so it's shifted to match a like calculated state where there is one. Every site is taken to cover 0.2 nm², to match the calculated one, to ignore its neighbours and to trap each molecule that strikes it while it's empty. Desorption follows from that by detailed balance. “At once” marks a constant over kT/h, about 10¹³ s⁻¹, where this theory fails and no spread is given. A reaction's rate is how fast an unreacted site is converted for good, if that were its only reaction. A product can fall back until its by-product leaves, or until a further step uses it up, which is assumed to take a second. Only the time that a site spends unreacted is counted, so a rate can exceed that step's. A reaction with no barrier, whose product lies below the bound molecule, is taken straight from the gas, with no wait as that molecule, so its rate is an upper limit. An H atom that splits off an arriving molecule on a metal is assumed not to return. The rate includes the wait for a molecule, so it can't exceed the collisions, and methods that all reach that limit may still differ on the barrier. Tunnelling, other conformers and a weakly bound molecule's free gliding are left out, so the spread isn't the whole error. These are single steps on an ideal face, and not rates of growth.", "celsius": [150, 250, 350, 450], "gas_pressure_Pa": 10, "log10_collisions_with_a_site_per_second": [5.3, 5.2, 5.2, 5.1], "the_whole_molecule": {"vibrations": "calculated", "entropy_of_adsorption_J_per_mol_K_at_250_C_and_1_bar": -40, "desorption": {"log10_prefactor_per_second_at_250_C": 11.1, "log10_rate_constant_per_second": {"r²SCAN+rVV10": [11.1, 11.1, 11.1, 11.0], "rev-vdW-DF2": [11.4, 11.4, 11.3, 11.2], "optB88-vdW": [11.2, 11.2, 11.2, 11.1], "spread": [0.3, 0.3, 0.2, 0.2]}}, "log10_share_of_sites_taken_if_it_did_not_react": {"r²SCAN+rVV10": [-5.8, -5.9, -5.9, -5.9], "rev-vdW-DF2": [-6.1, -6.1, -6.1, -6.1], "optB88-vdW": [-6.0, -6.0, -6.0, -6.0], "spread": [0.3, 0.2, 0.2, 0.2]}}, "reactions": [{"equation": "H₂ → H* + H*", "note": "No barrier was found on the path to its product. By r²SCAN+rVV10 at 150 °C its H could return within a second, so its rate holds only if that H is carried off.", "vibrations": "calculated", "log10_chance_that_a_colliding_molecule_reacts_before_it_leaves": {"r²SCAN+rVV10": [0.0, 0.0, 0.0, 0.0], "rev-vdW-DF2": [0.0, 0.0, 0.0, 0.0], "optB88-vdW": [0.0, 0.0, 0.0, 0.0], "spread": [0.0, 0.0, 0.0, 0.0]}, "log10_rate_per_site_per_second_if_it_were_the_only_reaction": {"r²SCAN+rVV10": [5.3, 5.2, 5.2, 5.1], "rev-vdW-DF2": [5.3, 5.2, 5.2, 5.1], "optB88-vdW": [5.3, 5.2, 5.2, 5.1], "spread": [0.0, 0.0, 0.0, 0.0]}}, {"equation": "H₂ → H* + H*", "note": "By r²SCAN+rVV10 at 150 °C its H could return within a second, so its rate holds only if that H is carried off.", "vibrations": "calculated and estimated", "over_its_transition_state_from_the_bound_molecule": {"log10_prefactor_per_second_at_250_C": 9.9, "log10_rate_constant_per_second": {"r²SCAN+rVV10": [9.1, 9.3, 9.4, 9.5], "rev-vdW-DF2": [8.8, 9.0, 9.2, 9.3], "optB88-vdW": [8.7, 8.9, 9.1, 9.2], "spread": [0.4, 0.4, 0.3, 0.3]}}, "log10_rate_per_site_per_second_if_it_were_the_only_reaction": {"r²SCAN+rVV10": [3.3, 3.4, 3.5, 3.6], "rev-vdW-DF2": [2.7, 2.9, 3.1, 3.2], "optB88-vdW": [2.7, 2.9, 3.1, 3.2], "spread": [0.6, 0.5, 0.4, 0.4]}}]}, "notes_on_the_results": {"doubts": ["The program warned of the electronic state or energy of the surface alone (unconfirmed nonmagnetic state).", "The program warned of the electronic state or energy of the bound molecule (unconfirmed nonmagnetic state)."]}, "run_times": ["placing of the adsorbate's starts, by geometry alone: 3 s on 4 vCPUs (AMD EPYC).", "relaxations with a learned potential, and not DFT, 2 runs (66 atoms): 1 to 45 s each on one shared H100.", "anneals by molecular dynamics, and relaxations with a learned potential, and not DFT, 3 runs (66 atoms): 11 to 74 s each on one shared H100.", "search for poses with the learned potential PET-MAD-S 1.6.0 and D3 (66 atoms): 299 s on 16 vCPUs (AMD EPYC).", "r²SCAN+rVV10 relaxation, with the learned potential PET-MAD choosing the steps, 9 runs (64 to 66 atoms): 97 to 699 s each on 16 vCPUs (AMD EPYC).", "r²SCAN+rVV10 single point, with a search for lower electronic states, 13 runs (64 to 66 atoms): 1,352 to 3,596 s each on 16 vCPUs (AMD EPYC, Intel Xeon).", "r²SCAN+rVV10 relaxation of a molecule in the DFT code, with the learned potential PET-MAD choosing the steps (2 atoms): 11 s on 8 vCPUs (AMD EPYC).", "r²SCAN+rVV10 single point of a molecule in the DFT code, with a search for lower electronic states (2 atoms): 14 s on 8 vCPUs (AMD EPYC).", "search for the step's paths with the learned potential PET-MAD and D3(BJ) (66 atoms): 850 s on 16 vCPUs (AMD EPYC).", "r²SCAN+rVV10 search for saddles and their ends in the DFT code, with the learned potential PET-MAD choosing the steps, 2 runs (66 atoms): 1,297 to 7,994 s each on 16 vCPUs (AMD EPYC).", "rev-vdW-DF2 single point of a molecule in the DFT code, with a search for lower electronic states (2 atoms): 11 s on 8 vCPUs (AMD EPYC).", "optB88-vdW single point of a molecule in the DFT code, with a search for lower electronic states (2 atoms): 9 s on 8 vCPUs (AMD EPYC).", "RPBE single point of a molecule in the DFT code, with a search for lower electronic states (2 atoms): 6 s on 8 vCPUs (AMD EPYC).", "rev-vdW-DF2 single point, with a search for lower electronic states, 2 runs (64 to 66 atoms): 329 to 421 s each on 16 vCPUs (AMD EPYC).", "optB88-vdW single point, with a search for lower electronic states, 2 runs (64 to 66 atoms): 268 to 384 s each on 16 vCPUs (AMD EPYC).", "RPBE single point, with a search for lower electronic states, 2 runs (64 to 66 atoms): 258 to 551 s each on 16 vCPUs (AMD EPYC).", "rev-vdW-DF2 single points on 7 structures in the DFT code, with a search for lower electronic states (66 atoms): 3,041 s on 16 vCPUs (AMD EPYC).", "optB88-vdW single points on 7 structures in the DFT code, with a search for lower electronic states (66 atoms): 2,779 s on 16 vCPUs (AMD EPYC).", "RPBE single points on 7 structures in the DFT code, with a search for lower electronic states (66 atoms): 2,744 s on 16 vCPUs (AMD EPYC).", "rev-vdW-DF2 single points on 2 structures in the DFT code, with a search for lower electronic states (66 atoms): 853 s on 16 vCPUs (AMD EPYC).", "optB88-vdW single points on 2 structures in the DFT code, with a search for lower electronic states (66 atoms): 934 s on 16 vCPUs (AMD EPYC).", "RPBE single points on 2 structures in the DFT code, with a search for lower electronic states (66 atoms): 975 s on 16 vCPUs (AMD EPYC).", "r²SCAN+rVV10 force constants by finite differences in the DFT code, 2 runs (66 atoms): 768 to 775 s each on 16 vCPUs (AMD EPYC, Intel Xeon).", "r²SCAN+rVV10 force constants by finite differences in the DFT code (2 atoms): 23 s on 8 vCPUs (AMD EPYC)."]}